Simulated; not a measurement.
{"material": "amorphous Al₂Mg₂O₅ on monolayer MoSe₂", "family": "amorphous insulators on monolayer channels", "design": {"channel": "MoSe2", "host": "Mg", "guest": "Al", "share": 0.5, "nitrogen": 0}, "what": "band alignment of amorphous Al₂Mg₂O₅ and monolayer MoSe₂, as the mean of 16 stacks", "method": "A stack is periodic, with one perfect trigonal prismatic sheet of 12 formula units between the two faces of a film of the insulator. The film was melted and quenched alone by the learned potential PET-MAD, with every mass set to 25 u, and four hydrogens on each face, which extra anions balance (two H₂O in an oxide). Restraints kept it within 21 Å, the anions apart, and each hydrogen on an anion near its face. That potential, with D3's dispersion, laid the sheet on the film and set the stack's height. Then r²SCAN+rVV10 relaxed its atoms for up to about eight steps at Γ, and r²SCAN at one other k-point lined up the sheet and the film's middle by the potentials at their atoms. The insulator's edges are medians over 6 cells of the glass alone, which PET-MAD quenched and r²SCAN relaxed. They are from PBE0 with 1/ε∞ of exact exchange, in one snapshot of PET-MAD's zero-point and 300 K vibrations. The sheet is cut from the 2H crystal, as r²SCAN+rVV10 relaxes that. Its edges are the free sheet's in HSE06, each moved as spin–orbit coupling moves r²SCAN's. The code is our DFT code, but for the crystal, the spin–orbit shifts and the glass's ε∞, which are VASP's. The optical permittivity is from r²SCAN in VASP.", "check_against_measurements": {"summary": "This method failed its check, against 20 barriers for holes by photoemission on MoS₂ and WS₂ of one or more layers. A change of insulator was 1.31 eV off (root mean square), where 0.5 was allowed and predicting no change gives 1.28. The values were 1.0 eV off, and the worst, one each of TiO₂ and ZnO, 2.5 eV. Three changes of channel on silica were 0.95 eV off, against 0.57. Six conduction edges by internal photoemission were from 0.4 eV too low to 1.4 eV too high. These figures are from before hydrogen was tethered to the anions in the melt. The channel's gap, which the barrier for electrons subtracts, is unchecked, as are the density, the permittivity and the bonds.", "properties": {}}, "caveats": ["The barriers rest on the dipoles of the film's faces, which the potential and the assumed amount of hydrogen set, and the standard errors leave that out. The potential feels no long-range field, and nothing keeps a film unpolarised. So a stack's barriers are for the film's middle, between faces whose own can differ by 2 eV. An insulator that is grown on a sheet may meet it quite differently, and its screening of the sheet's gap isn't included.", "A stack has a gap if r²SCAN gives it over 0.3 eV at its one k-point. The others are averaged in, and the mean is unsound if they are the majority.", "By our own rule, a cell is partly crystallised if its cations' strongest Bragg peak is over half a perfect crystal's. Glassy ones have 0.15 to 0.4 of it, and some lie between.", "The hybrid's gaps of these glasses can miss those of real films by about 2 eV either way. Silica's is 9.9 eV against a measured 8.9 (Afanas'ev and Stesmans, 2000).", "The quick quench leaves defects in some films, such as molecules of water, or silicon with under four anions."], "percent_of_stacks_with_a_gap": 100.0, "channel_gap_ev": 1.799, "values": {"electron_barrier_ev": 2.383, "hole_barrier_ev": 2.412, "insulator_gap_ev": 6.593, "density_g_cm3": 2.834, "optical_permittivity": 2.681}, "standard_errors_of_sampling": {"electron_barrier_ev": 0.094, "hole_barrier_ev": 0.104, "insulator_gap_ev": 0.078, "density_g_cm3": 0.048, "optical_permittivity": 0.031}, "standard_deviation_between_stacks_ev": 0.339, "with_the_glass_edges_from": {"r2scan": {"electron_barrier_ev": 1.639, "hole_barrier_ev": 0.527}, "hse06": {"electron_barrier_ev": 1.839, "hole_barrier_ev": 1.377}, "dielectric_dependent_pbe0_at_rest": {"electron_barrier_ev": 2.534, "hole_barrier_ev": 2.643}}, "partly_crystallised_but_counted_with_the_rest": {"stacks": "0 of 16", "cells_of_the_glass": "0 of 6"}, "estimate_for_four_sheets": {"how": "No such stack was calculated. Four free sheets' edges are placed by the potentials at their outermost sheet's atoms, in the monolayer's line-up. They are from a 6×6 k-mesh, which can widen the gap by about 0.1 eV.", "electron_barrier_ev": 2.422, "hole_barrier_ev": 2.633, "channel_gap_ev": 1.539}, "definitions": "The barrier for holes is the channel's valence edge less the insulator's, and that for electrons is the insulator's conduction edge less the channel's. By our own rule, the glass's valence edge passes over one filled level for every 20 anions, which in oxides usually puts it 0.2 to 0.7 eV under the highest, and with nitrogen can put it further. Its conduction edge passes over up to as many empty levels that are spread over fewer than ten atoms.", "run_times": ["r²SCAN and HSE06 on the channel in our DFT code, 2 runs (3 to 12 atoms): 10 to 58 s each on 16 vCPUs (AMD EPYC).", "melt, quench and vibrations of the glass with PET-MAD, 6 runs (126 atoms): 1,269 to 2,663 s each on 4 vCPUs (AMD EPYC, Intel Xeon).", "r²SCAN relaxation of the glass in our DFT code, 6 runs (126 atoms): 90 to 244 s each on 16 vCPUs (AMD EPYC, Intel Xeon).", "levels of the glass in our DFT code, once with HSE06 and twice with dielectric-dependent PBE0, 6 runs (126 atoms): 185 to 324 s each on 16 vCPUs (AMD EPYC).", "melt and quench of the film with PET-MAD, 16 runs (165 atoms): 1,434 to 2,857 s each on 4 vCPUs (AMD EPYC, Intel Xeon).", "relaxation of the sheet on the film with PET-MAD and D3, 16 runs (201 atoms): 438 to 733 s each on 4 vCPUs (AMD EPYC, Intel Xeon).", "r²SCAN+rVV10 relaxation of the stack in our DFT code, 16 runs (201 atoms): 74 to 218 s each on 16 vCPUs (AMD EPYC, Intel Xeon)."]}